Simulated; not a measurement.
{"film": "amorphous SiO₂ with one OH group to six Si", "guest": "Sc", "method": "Plane-wave PAW DFT in our DFT code, at Γ, in fixed periodic cells with one added atom of the guest. Many starts were proposed by a learned potential, and r²SCAN found every structure here, with a cutoff of 330 eV, coarse grids and a held total spin. Energies are single points at those structures, with a free spin and the program's search for lower electronic states, in r²SCAN, r²SCAN+rVV10 and PBEsol at 570 eV, and in HSE06 and DD-PBE0 at 510 eV. (The cutoffs are smooth, and the program's warnings quote their upper ends, 10% higher.) Another method may prefer another site, spin or path than r²SCAN's. DD-PBE0 is PBE0 with 1/ε∞ of exact exchange, here 0.47. A full shell with a wide gap was tested for a magnetic state only in r²SCAN. There is no spin–orbit coupling, and no thermal or zero-point term. A cell's highest filled and lowest empty Kohn–Sham levels are given where they lie at the guest, shifted for its images, which can put them outside the gap.", "cells": "The film is modelled by 5 periodic cells, with no surface, which were chosen from 12 for a low energy and a wide gap. Each was built from chosen groups, with no dangling bond, by Wooten, Winer and Weaire's bond switching on our own rough springs, at a chosen 2.15 g/cm³, so its chemistry is assumed, and a deposited film has more defects. The learned potential PET-MAD-S 1.6 then relaxed each, with or without a brief anneal, and kept whichever of 60 or more local disturbances lowered it, and r²SCAN+rVV10 relaxed it to zero stress. This record uses 3 of them.", "check_against_measurements": "We found no measured energy of solution or charge level to check these against. Ten ions' bonds in silica, two silicate glasses and As₂Se₃ were a mean of 3.7% from those in X-ray absorption, and mostly too long, which missed our mark of 3%. The measured ions have compensating charges nearby, which these lack, and six are in a glass of another composition.", "known_errors": "Cells scatter by a median 0.14 eV, and in 10 trials another seed's first search moved the stablest energy by a mean of 0.15 eV (each about 6% of a typical one), and at worst by 0.65 eV. In cells four times as large, 9 energies at charge +1 moved by a mean of 0.02 eV (about 1%), 16 at +2 by 0.10 eV (2%), and 10 at higher charges by 0.25 eV (5%), and at worst by 0.53 eV. About a tenth of charged sites have a potential that is centred away from the guest, and can be further off. VASP's r²SCAN, at the same structures, differed from 21 energies of solution by a mean of 0.04 eV (1.5%). A search twice as hard found a site over 0.1 eV lower for 16 of 81 charges, and ended that much higher for 3. Real films have rarer and deeper sites, and other defects, than a few small cells do, and their density may differ.", "film_alone": {"atoms_in_a_cell": {"Si": 36, "O": 75, "H": 6}, "density_g_per_cm3": 2.2, "r²SCAN_permittivity_at_Γ_as_a_median_of_three_cells": {"static": 3.94, "optical": 2.13}, "gap_at_Γ_eV": {"r²SCAN": 6.36, "r²SCAN+rVV10": 6.23, "PBEsol": 5.64, "HSE06": 7.5, "DD-PBE0": 10.59}}, "definitions": "An energy of solution is that of moving one atom from its own crystal (hcp Sc, relaxed in each semilocal method on a dense mesh), or from the vacuum, to the lowest site found in a cell. Any electrons go to or from the middle of that method's gap. A real contact sets another Fermi level, and each eV higher adds the charge × 1 eV, so a negative energy needn't mean that the metal dissolves. A charge is the whole cell's, and needn't be the guest's oxidation state. Its images are corrected by Kumagai and Oba's scheme. Charges from 0 to +3 were tried. A learned potential relaxed over 100 starts in a cell, in its voids and its bonds, and at each charge r²SCAN relaxed the lowest few and some others. The guest replaces no atom, so a slow reaction with the film could end lower. A charge has values only if r²SCAN leaves no loose electron, hole or spin in the film in at least half of the cells, though the film's own bonds may take up or give a pair of electrons. A level under 0 or over the gap lies in a band. Two of the film's atoms count as bonded up to 0.33 Å over their covalent radii's sum, unless both are Si, Ge, B or P and they share two or more N, O or C neighbours. A bond is listed as broken or made only if their distance also changes by over 0.5 Å, and a metal's contacts with metals, Si or Ge aren't listed.", "stablest_charge_at_mid-gap": {"r²SCAN": "+1", "r²SCAN+rVV10": "+1", "PBEsol": "+1", "HSE06": "+1", "DD-PBE0": "+1"}, "its_mean_energy_of_solution_eV": {"from_its_crystal": {"r²SCAN": -3.45, "r²SCAN+rVV10": -3.6, "PBEsol": -2.95}, "from_the_free_atom": {"r²SCAN": -7.46, "r²SCAN+rVV10": -7.8, "PBEsol": -7.48, "HSE06": -7.04, "DD-PBE0": -7.25}}, "references'_moments_μB": {"the_free_atom": 1.0, "an_atom_of_its_crystal": {"r²SCAN": 0.7, "r²SCAN+rVV10": 0.7, "PBEsol": 0.0}}, "mean_charge_levels_over_the_valence_edge_eV": {"r²SCAN": {"+3/+1": 1.09, "+1/0": 5.0}, "r²SCAN+rVV10": {"+3/+1": 1.1, "+1/0": 4.97}, "PBEsol": {"+3/+1": 0.95, "+1/0": 4.73}, "HSE06": {"+3/+1": 2.06, "+1/0": 5.95}, "DD-PBE0": {"+3/+1": 3.98, "+1/0": 7.84}}, "methods_agree_on": {"the_stablest_charge": true, "the_sign_from_its_crystal": true, "the_sign_from_the_free_atom": true}, "by_charge": {"0": {"mean_from_its_crystal_eV": {"r²SCAN": -1.62, "r²SCAN+rVV10": -1.75, "PBEsol": -1.04}, "mean_from_the_free_atom_eV": {"r²SCAN": -5.63, "r²SCAN+rVV10": -5.94, "PBEsol": -5.57, "HSE06": -4.85, "DD-PBE0": -4.7}, "r²SCAN_lowest_sites": {"cell 1": {"from_its_crystal_eV": -1.59, "film's_bonds_changed": {"broken": {"O–H": 2}, "made": {"H–H": 1}}, "neighbours_Å": "O 1.97, H 2.01, O 2.03, O 2.29, O 2.39, O 2.68", "guest's_Bader_charge_e": 1.75, "cell's_moment_μB": 1.0, "guest's_Hirshfeld_moment_μB": 0.61, "highest_filled_level": {"over_the_film's_valence_edge_eV": 5.36, "share_on_the_guest": 0.5}, "atoms_within_3.6_Å_of_the_guest_xyz": "O -0.49 -1.91 0.06; H -0.13 0.27 -1.99; O -1.91 0.50 0.46; H 0.47 -0.28 -1.98; O 2.26 0.33 -0.07; O 0.46 1.70 1.62; O -0.23 -0.55 2.61; H 2.67 1.11 -0.51; Si -1.88 -2.47 0.58; Si 0.39 0.88 3.04; Si -3.23 -0.13 -0.11; Si 3.31 -0.87 0.40; Si 0.08 3.25 1.24"}, "cell 2": {"from_its_crystal_eV": -1.62, "film's_bonds_changed": {"broken": {"O–H": 3}, "made": {"O–H": 1, "H–H": 1}}, "neighbours_Å": "O 1.97, O 2.03, O 2.27, O 2.83", "guest's_Bader_charge_e": 1.62, "cell's_moment_μB": 1.0, "guest's_Hirshfeld_moment_μB": 0.79, "highest_filled_level": {"over_the_film's_valence_edge_eV": 5.24, "share_on_the_guest": 0.73}, "atoms_within_3.6_Å_of_the_guest_xyz": "O 0.98 -0.13 -1.70; O -1.73 0.78 0.73; O 0.39 -2.11 0.75; H -2.58 -0.80 -0.03; O -2.26 -1.38 -0.74; O -0.03 -0.56 2.77; O -1.81 0.79 -2.22; Si 0.10 -2.15 2.39; Si -2.35 -0.74 -2.24; Si -2.35 2.24 0.74; Si 0.88 -3.31 -0.34; Si 1.88 -0.11 -3.01"}, "cell 3": {"from_its_crystal_eV": -1.66, "film's_bonds_changed": {"broken": {"O–H": 2}, "made": {"H–H": 1}}, "neighbours_Å": "O 1.94, O 1.97, H 2.20, O 2.29, O 2.56, O 2.69", "guest's_Bader_charge_e": 1.69, "cell's_moment_μB": 1.0, "guest's_Hirshfeld_moment_μB": 0.59, "highest_filled_level": {"over_the_film's_valence_edge_eV": 5.07, "share_on_the_guest": 0.49}, "atoms_within_3.6_Å_of_the_guest_xyz": "O 0.63 1.81 -0.30; O 1.76 -0.87 0.16; H -0.32 -1.43 -1.64; O -0.70 0.60 2.10; H 0.15 -1.92 -1.26; O -2.17 -1.35 -0.04; O -2.40 1.17 0.33; Si -3.06 -0.05 -0.56; Si -2.17 1.36 1.93; H -2.04 0.21 -2.47; Si 2.01 2.46 -0.73; Si 0.51 0.95 3.22; O 1.84 1.51 2.55; Si 3.19 -1.32 0.60; O -0.82 -3.21 1.20"}}}, "+1": {"mean_from_its_crystal_eV": {"r²SCAN": -3.45, "r²SCAN+rVV10": -3.6, "PBEsol": -2.95}, "mean_from_the_free_atom_eV": {"r²SCAN": -7.46, "r²SCAN+rVV10": -7.8, "PBEsol": -7.48, "HSE06": -7.04, "DD-PBE0": -7.25}, "r²SCAN_lowest_sites": {"cell 1": {"from_its_crystal_eV": -3.59, "charge_correction_in_that_eV": 0.44, "film's_bonds_changed": {"broken": {"O–H": 2}, "made": {"H–H": 1}}, "neighbours_Å": "O 1.89, O 1.90, O 2.25, O 2.26, O 2.29, H 2.39", "guest's_Bader_charge_e": 2.1, "cell's_moment_μB": 0, "lowest_empty_level": {"over_the_film's_valence_edge_eV": 4.72, "share_on_the_guest": 0.69}, "atoms_within_3.6_Å_of_the_guest_xyz": "O -0.41 -1.84 -0.12; O -1.80 0.59 -0.13; O 2.16 0.30 -0.53; O -0.25 -0.40 2.22; O 0.53 1.78 1.34; H -0.32 0.26 -2.35; H 0.10 -0.36 -2.37; H 2.54 1.10 -0.94; Si 0.44 0.99 2.79; Si -1.86 -2.43 0.29; Si -3.20 -0.08 -0.57; Si 3.32 -0.80 0.03; O 2.88 -1.06 1.57; Si 0.14 3.34 0.93; Si -1.63 -1.02 2.89; O -3.07 -1.71 -0.51; O -2.19 -2.10 1.86"}, "cell 2": {"from_its_crystal_eV": -3.37, "charge_correction_in_that_eV": 0.44, "film's_bonds_changed": {"broken": {"O–H": 3}, "made": {"O–H": 1, "H–H": 1}}, "neighbours_Å": "O 1.90, O 1.93, O 2.15, O 2.22, O 2.52", "guest's_Bader_charge_e": 2.15, "cell's_moment_μB": 0, "lowest_empty_level": {"over_the_film's_valence_edge_eV": 4.35, "share_on_the_guest": 0.81}, "atoms_within_3.6_Å_of_the_guest_xyz": "O -1.09 1.20 1.00; O 1.30 0.12 -1.42; O -1.75 -1.12 -0.55; O 0.70 -1.86 0.99; O -1.41 0.95 -1.86; H -2.24 -1.87 -0.18; Si -2.02 -0.54 -2.10; O 0.38 -0.29 3.06; O 0.30 -2.91 -1.37; Si 0.49 -1.88 2.67; Si 1.27 -3.06 -0.10; Si -1.89 2.59 0.99; O -1.06 -1.41 -3.06; Si 2.24 0.15 -2.73"}, "cell 3": {"from_its_crystal_eV": -3.38, "charge_correction_in_that_eV": 0.43, "film's_bonds_changed": {"broken": {"O–H": 2}, "made": {"H–H": 1}}, "neighbours_Å": "O 1.87, O 1.88, O 2.19, H 2.20, O 2.51, O 2.67", "guest's_Bader_charge_e": 2.1, "cell's_moment_μB": 0, "lowest_empty_level": {"over_the_film's_valence_edge_eV": 4.44, "share_on_the_guest": 0.71}, "atoms_within_3.6_Å_of_the_guest_xyz": "O 0.58 1.67 -0.60; O 1.66 -0.88 0.17; O -0.68 0.61 1.99; H 0.25 -1.14 -1.86; H -0.42 -0.85 -2.04; O -2.10 -1.33 -0.31; O -2.40 1.13 0.23; Si -2.18 1.35 1.83; Si -3.12 -0.05 -0.66; Si 1.95 2.43 -1.00; Si 0.55 1.00 3.10; O 1.84 1.50 2.32; O -0.82 -3.21 0.96; Si 3.15 -1.35 0.50"}}}, "+2": {"mean_from_its_crystal_eV": {"r²SCAN": -0.71, "r²SCAN+rVV10": -0.93, "PBEsol": -0.33}, "mean_from_the_free_atom_eV": {"r²SCAN": -4.72, "r²SCAN+rVV10": -5.13, "PBEsol": -4.86, "HSE06": -4.94, "DD-PBE0": -5.8}, "r²SCAN_lowest_sites": {"cell 1": {"from_its_crystal_eV": -0.84, "charge_correction_in_that_eV": 1.59, "film's_bonds_changed": "none", "neighbours_Å": "O 2.23, O 2.27, O 2.41, O 2.45, O 2.46, O 2.54, O 2.68, O 2.69", "guest's_Bader_charge_e": 1.69, "cell's_moment_μB": 1.0, "guest's_Hirshfeld_moment_μB": 0.85, "highest_filled_level": {"over_the_film's_valence_edge_eV": 3.18, "share_on_the_guest": 0.83}, "lowest_empty_level": {"over_the_film's_valence_edge_eV": 4.28, "share_on_the_guest": 0.77}, "atoms_within_3.6_Å_of_the_guest_xyz": "O 0.57 -1.80 -1.20; O 1.29 0.63 1.76; O -0.44 2.19 0.89; O -1.47 -0.37 1.92; O -2.35 -0.65 -0.35; O 2.18 0.61 -1.15; O 1.28 -1.85 1.46; O 0.03 1.67 -2.11; H 1.52 -1.82 -1.40; Si 0.58 2.07 2.16; Si 1.89 -0.71 2.47; Si -2.92 -0.65 1.20; H -1.51 -0.17 2.87; Si 1.65 1.66 -2.32; Si -2.73 -1.60 -1.64"}, "cell 2": {"from_its_crystal_eV": -0.77, "charge_correction_in_that_eV": 1.67, "film's_bonds_changed": "none", "neighbours_Å": "O 2.28, O 2.28, O 2.30, O 2.32, O 2.40, O 2.54, O 2.85", "guest's_Bader_charge_e": 1.69, "cell's_moment_μB": 1.0, "guest's_Hirshfeld_moment_μB": 0.83, "highest_filled_level": {"over_the_film's_valence_edge_eV": 2.8, "share_on_the_guest": 0.81}, "lowest_empty_level": {"over_the_film's_valence_edge_eV": 3.92, "share_on_the_guest": 0.8}, "atoms_within_3.6_Å_of_the_guest_xyz": "O -2.25 -0.24 -0.29; O 0.22 1.58 -1.63; O 0.17 1.94 1.23; O 1.91 -1.25 -0.44; O -1.21 -0.97 1.83; O 0.28 -1.20 -2.22; O 2.27 1.71 -0.26; H -0.41 1.70 -2.36; Si 1.92 -1.13 -2.10; H 2.72 -1.42 0.06; Si -2.70 -1.06 1.08; Si 1.86 1.71 -1.82; Si 1.69 2.62 0.96; Si -2.97 0.24 -1.72; Si -1.23 2.80 1.58; O 2.39 0.36 -2.53"}, "cell 3": {"from_its_crystal_eV": -0.53, "charge_correction_in_that_eV": 1.73, "film's_bonds_changed": "none", "neighbours_Å": "O 2.13, O 2.20, O 2.26, O 2.29, O 2.57", "guest's_Bader_charge_e": 1.68, "cell's_moment_μB": 1.0, "guest's_Hirshfeld_moment_μB": 0.82, "highest_filled_level": {"over_the_film's_valence_edge_eV": 2.2, "share_on_the_guest": 0.79}, "lowest_empty_level": {"over_the_film's_valence_edge_eV": 3.55, "share_on_the_guest": 0.81}, "atoms_within_3.6_Å_of_the_guest_xyz": "O 2.05 -0.28 -0.54; O -0.68 0.85 1.91; O 0.53 2.09 -0.70; O -1.91 -1.06 -0.67; O -2.16 1.40 -0.02; H 2.34 0.38 -1.23; H -0.27 2.54 -1.00; O -0.66 -2.84 0.63; Si -2.85 0.29 -1.03; Si -2.12 1.66 1.60; Si 0.54 1.30 3.00; O 1.80 1.81 2.15; Si -2.08 -2.64 -0.16; Si 3.41 -1.00 0.09"}}}, "+3": {"mean_from_its_crystal_eV": {"r²SCAN": 0.74, "r²SCAN+rVV10": 0.44, "PBEsol": 0.8}, "mean_from_the_free_atom_eV": {"r²SCAN": -3.27, "r²SCAN+rVV10": -3.75, "PBEsol": -3.74, "HSE06": -3.66, "DD-PBE0": -4.62}, "r²SCAN_lowest_sites": {"cell 1": {"from_its_crystal_eV": 0.32, "charge_correction_in_that_eV": 3.57, "film's_bonds_changed": "none", "neighbours_Å": "O 2.13, O 2.14, O 2.22, O 2.26, O 2.26, O 2.39, O 2.65", "guest's_Bader_charge_e": 2.24, "cell's_moment_μB": 0, "lowest_empty_level": {"over_the_film's_valence_edge_eV": 0.88, "share_on_the_guest": 0.84}, "atoms_within_3.6_Å_of_the_guest_xyz": "O 0.49 -1.50 -1.43; O 1.27 0.88 1.48; O -1.41 -0.21 1.70; O 1.27 -1.49 1.12; O -2.15 -0.45 -0.54; O -0.46 2.29 0.54; H 1.44 -1.44 -1.67; O 2.08 0.87 -1.40; Si 1.94 -0.43 2.23; H -1.42 0.01 2.65; Si 0.55 2.34 1.85; Si -2.90 -0.45 0.97; O 0.00 1.97 -2.51; Si -2.69 -1.33 -1.89"}, "cell 2": {"from_its_crystal_eV": 0.74, "charge_correction_in_that_eV": 3.74, "film's_bonds_changed": "none", "neighbours_Å": "O 2.11, O 2.15, O 2.15, O 2.17, O 2.21, O 2.73, O 2.76", "guest's_Bader_charge_e": 2.22, "cell's_moment_μB": 0, "lowest_empty_level": {"over_the_film's_valence_edge_eV": 0.75, "share_on_the_guest": 0.83}, "atoms_within_3.6_Å_of_the_guest_xyz": "O 0.20 1.77 1.13; O 0.16 1.35 -1.65; O -2.08 -0.26 -0.48; O 1.74 -1.19 -0.51; O -1.11 -1.01 1.61; O 0.24 -1.32 -2.38; O 2.23 1.58 -0.37; H -0.56 1.60 -2.26; H 2.57 -1.27 0.00; Si -2.63 -1.13 0.87; Si 1.82 1.62 -1.94; Si 1.85 -1.21 -2.23; Si 1.72 2.55 0.84; Si -1.22 2.72 1.45; Si -2.92 0.17 -1.92; O -2.24 1.69 2.13; O 2.34 0.27 -2.65; O -1.70 3.14 -0.02"}, "cell 3": {"from_its_crystal_eV": 1.17, "charge_correction_in_that_eV": 3.82, "film's_bonds_changed": "none", "neighbours_Å": "O 2.07, O 2.11, O 2.14, O 2.24, O 2.26, O 2.50", "guest's_Bader_charge_e": 2.21, "cell's_moment_μB": 0, "lowest_empty_level": {"over_the_film's_valence_edge_eV": 0.59, "share_on_the_guest": 0.85}, "atoms_within_3.6_Å_of_the_guest_xyz": "O 1.90 -0.30 0.77; O -1.25 -1.56 0.67; O -0.34 1.42 -1.56; O 0.50 2.07 0.69; O 0.67 -1.50 -1.55; O -0.58 0.10 2.44; H 2.19 0.36 1.44; H -0.05 -2.06 -1.90; Si 0.51 2.72 -0.85; Si -0.95 -1.48 2.37; Si 3.02 -1.59 0.47; Si -1.63 -3.17 0.13; O 0.31 -2.44 2.59"}}}}, "run_times": ["the guest's starting places, by geometry alone, 3 runs: 8 to 11 s each on 4 vCPUs (AMD EPYC 9755).", "relaxations with a learned potential, and not DFT, 24 runs (118 atoms): 4 to 41 s each on one shared H100.", "relaxations at each charge, in r²SCAN at the searches' cutoff, in our DFT code, 3 runs (118 atoms): 105 to 123 s each on one H100.", "single points in r²SCAN, then r²SCAN+rVV10, then PBEsol, with the search for lower states, in our DFT code, 15 runs (117 to 118 atoms): 43 to 264 s each on 8 vCPUs (AMD EPYC, AMD EPYC 9755, Intel Xeon).", "single points in HSE06, then DD-PBE0, with the search for lower states, in our DFT code, 3 runs (117 atoms): 13 to 15 s each on one H200.", "single points in HSE06, then DD-PBE0, with the search for lower states, in our DFT code, 12 runs (118 atoms): 14 to 61 s each on one H100.", "relaxations of the film with the guest taken out, in r²SCAN at the searches' cutoff, in our DFT code, 3 runs (117 atoms): 470 to 574 s each on 4 vCPUs (AMD EPYC 9755).", "single points in r²SCAN, with the search for lower states, in our DFT code, 3 runs (117 atoms): 128 to 791 s each on 8 vCPUs (AMD EPYC 9755).", "relaxations at each charge, in r²SCAN at the searches' cutoff, in our DFT code, 2 runs (118 atoms): 387 to 835 s each on 4 vCPUs (AMD EPYC 9755).", "the free atom in r²SCAN, in our DFT code (1 atoms): 70 s on 8 vCPUs (AMD EPYC).", "the free atom in r²SCAN+rVV10, in our DFT code (1 atoms): 98 s on 8 vCPUs (AMD EPYC).", "the free atom in PBEsol, in our DFT code (1 atoms): 54 s on 8 vCPUs (AMD EPYC).", "the free atom in HSE06, in our DFT code (1 atoms): 101 s on 8 vCPUs (AMD EPYC).", "the free atom in DD-PBE0, in our DFT code (1 atoms): 152 s on 8 vCPUs (AMD EPYC).", "the guest's own crystal, relaxed in r²SCAN, in our DFT code (2 atoms): 36 s on 8 vCPUs (AMD EPYC).", "the guest's own crystal, relaxed in r²SCAN+rVV10, in our DFT code (2 atoms): 35 s on 8 vCPUs (AMD EPYC).", "the guest's own crystal, relaxed in PBEsol, in our DFT code (2 atoms): 18 s on 8 vCPUs (AMD EPYC)."]}